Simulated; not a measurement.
{"formula": "Ba12Au6N", "space_group": "R-3", "property": "Mössbauer parameters", "of": {"nucleus": "197Au"}, "method": {"name": "r²SCAN", "program": "dft", "known_error": "Those of linear gold(I) were 11 to 38% too small, and those of square-planar gold(III) up to 1.9 mm/s off, most of all where the measured one is near zero."}, "notes": ["Spin–orbit coupling is left out, which can move the gradients at and beside Au. In our tests it moved some heavy elements' by next to nothing, and Bi's in Bi₂Se₃ by over half.", "The line was fitted to shifts from −1.47 to +2.45 mm/s, so one outside that range may be further off."], "structure": {"cell": {"a": 14.13, "c": 13.55}, "sites": [["Ba", "18f", 0.0297, 0.2207, 0.3978], ["Ba", "18f", 0.0439, 0.185, 0.8886], ["Au", "18f", 0.0528, 0.2725, 0.6482], ["N", "3a", 0, 0, 0]], "relaxed_in": "r²SCAN", "starting_structure": "a calculated one from the Alexandria database"}, "values": {"sites": {"Au": {"isomer_shift_mm_per_s": null, "quadrupole_splitting_mm_per_s": 1.63, "Vzz_1e21_V_per_m2": 14.8, "asymmetry": 0.5, "Vzz_axis": "towards a neighbouring Ba"}}}, "ground_state": {"method": "r²SCAN", "program": "dft", "energy_above_hull_meV_per_atom": 23, "magnetic_order": "none"}, "notes_on_the_results": {"notes": ["The parameters are for atoms at rest. Velocities are for the γ ray of 77.3 keV. The splitting has the sign of eQVzz, for the ground level's tabulated quadrupole moment Q of +547 mb (Stone, IAEA, INDC(NDS)-0833, 2021).", "At Au the isomer shift comes out as +7.92 mm/s.", "By Löwdin's projections in the DFT code, Au's d orbitals hold 9.70 electrons, and dxy + dx²−y² − (dxz + dyz)/2 − dz² is +0.02, with z along the axis of Vzz. These counts move charge from anions to cations, so they compare only between sites with like neighbours, and to about 0.03 electron. A positive imbalance makes Vzz more positive, but uneven p orbitals, which aren't counted, often outweigh it.", "The isomer shift is against a source in Pt, from the density at the nucleus by a straight line that is fitted to the measured shifts of 12 sites. It misses those by nearly a fifth of their range, so the shift isn't given as a value."]}, "run_times": {"this_property": ["r²SCAN single point with electric field gradients (19 atoms, 275 k-points): 29 s on 16 vCPUs (AMD EPYC).", "r²SCAN single point with electric field gradients on a coarser k-mesh as a check (19 atoms, 128 k-points): 2.5 min on 4 vCPUs (Intel Xeon).", "r²SCAN single point (19 atoms, 128 k-points): 39 s on 16 vCPUs (Intel Xeon).", "Together these used 28 vCPU-minutes."]}}